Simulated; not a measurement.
{"formula": "La2Zr2O7", "space_group": "Fd-3m", "property": "point defect", "of": {"defect": "Co on Zr's site"}, "method": {"name": "HSE06 supercell at one k-point, with the atoms held where r²SCAN left them after a search in PBEsol, and corrected for its size", "program": "VASP 6.6.1, with our DFT code for the band gap and the permittivities, and pydefect 0.10.1 for the correction", "known_error": "Twelve levels of V to Ni in five semiconductors, none an oxide or halide, lay 0.2 eV too near the valence band on average and up to 0.75."}, "notes": ["The remaining notes are on the crystal's structure and ground state.", "The gap in r²SCAN is typically 20 to 30% too narrow, by our tests."], "caution": "Some of these results are doubtful; see the notes after them.", "values": {"stable_charges": null, "transition_levels": null}, "structure": {"origin_choice": 2, "cell": {"a": 10.814}, "sites": [["La", "16c", 0, 0, 0], ["Zr", "16d", 0.5, 0.5, 0.5], ["O", "8a", 0.125, 0.125, 0.125], ["O", "48f", 0.4184, 0.125, 0.125]], "relaxed_in": "r²SCAN", "starting_structure": "a measured one from the Crystallography Open Database"}, "ground_state": {"method": "r²SCAN", "program": "our DFT code", "energy_above_hull_meV_per_atom": 0, "magnetic_order": "none"}, "notes_on_the_results": {"notes": ["Charges from +3 to −3 were calculated, in a supercell of 88 atoms whose images lie 10.8 Å apart. There, at one mean-value k-point, away from Γ, VASP relaxed 33 defect structures with PBEsol, and then, with r²SCAN, the best at each charge that the defect held. A relaxation stops, often at its first step in the second functional, once it is predicted to gain under 4 meV more in the first or 8 meV in the second, and that gain is counted. One that runs out of steps may have up to 50 meV left. The size correction (after Kumagai and Oba) uses a static permittivity of 30.", "VASP then ran HSE06 on seven of the defect's structures and on the perfect cell, with the atoms held. Those are the states that were stable in r²SCAN or might become so, and the hybrid hasn't tested any other charge. The valence-band top is the perfect cell's highest level, moved by r²SCAN's step from its k-point to the true top, and the gap of 5.6 eV is HSE06's by our DFT code.", "Its levels in HSE06 aren't settled, since not every run finished soundly.", "Counting from the valence-band top, the study from r²SCAN's energies, in the same gap, has (+3/+2) at 0.87 eV; (+2/+1) at 0.92 eV; (+1/0) at 1.42 eV; (0/−1) at 2.08 eV; (−1/−2) at 2.82 eV; (−2/−3) at 4.80 eV.", "These further numbers aren't settled. By HSE06's own states, at 0, −1, −2 and −3, (0/−1) lies 1.22 eV above the valence-band top, (−1/−2) lies 2.41 eV above the valence-band top and (−2/−3) lies 0.53 eV below the conduction-band bottom.", "The remaining notes are on the crystal's structure and ground state.", "Learned potentials relaxed some other structures of this formula and put them higher, and DFT didn't calculate them, so one may still be lower."]}, "run_times": {"this_property": ["Our DFT code, r²SCAN single point (22 atoms, 3×3×3 k-mesh): 5 s on 4 vCPUs (AMD EPYC).", "Our DFT code, HSE06 single point (22 atoms, 16 k-points): 23 s on 16 vCPUs (AMD EPYC).", "Our DFT code, r²SCAN single point with band energies (22 atoms, 4×4×4 k-mesh, bands at 4 k-points): 12 s on 4 vCPUs (AMD EPYC).", "Our DFT code, r²SCAN DFPT Γ-point phonons, permittivity and Born charges with their ground state (22 atoms, 3×3×3 k-mesh, further k-points of its own for the field's response): 35 s on 16 vCPUs (AMD EPYC).", "pydefect, finite-size charge corrections, 43 runs: 2 to 3 s each on 4 vCPUs, summing to 1.7 min.", "Its runs, timed or not, include those on the perfect crystal, and the semilocal search for the defect's structures."]}}